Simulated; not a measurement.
{"formula": "Ba2CuAgN", "space_group": "P2_1/m", "property": "electric field gradients and quadrupole couplings", "method": {"name": "r²SCAN+rVV10", "program": "dft", "known_error": "In our tests on 74 crystals, 83 quadrupole couplings of various elements lay typically 10% from the measured ones, and within 25% four times in five, though small ones can be far off."}, "notes": ["The gradients are for atoms at rest. Vzz is the tensor's principal value of largest size. A coupling is the size of eQVzz/h, for the isotope's tabulated quadrupole moment Q (Stone, IAEA, INDC(NDS)-0833, 2021). A site's number counts its element's sites in the structure's order."], "caution": "Some of these results are doubtful; see the notes after them.", "structure": {"cell": {"a": 6.918, "b": 4.261, "c": 9.285, "beta": 109.7}, "sites": [["Ba", "2e", 0.1877, 0.25, 0.367], ["Ba", "2e", 0.2162, 0.25, 0.9693], ["Cu", "2e", 0.5369, 0.25, 0.7478], ["Ag", "2e", 0.6757, 0.25, 0.3096], ["N", "2e", 0.8216, 0.25, 0.8337]], "relaxed_in": "r²SCAN+rVV10", "starting_structure": "a calculated one from the Alexandria database"}, "values": {"sites": {"Ba1": {"Vzz_1e21_V_per_m2": 12.0, "asymmetry": 0.09, "isotope": "137Ba", "quadrupole_coupling_size_MHz": 68.7, "highest_NQR_line_MHz": 34.4}, "Ba2": {"Vzz_1e21_V_per_m2": -5.06, "asymmetry": 0.37, "isotope": "137Ba", "quadrupole_coupling_size_MHz": 28.9, "highest_NQR_line_MHz": 14.8}, "Cu": {"Vzz_1e21_V_per_m2": -8.13, "asymmetry": 0.78, "Vzz_axis": "towards a neighbouring N", "isotope": "63Cu", "quadrupole_coupling_size_MHz": 43.3, "highest_NQR_line_MHz": 23.7}, "Ag": {"Vzz_1e21_V_per_m2": -15.3, "asymmetry": 0.31}, "N": {"Vzz_1e21_V_per_m2": 1.72, "asymmetry": 0.57, "isotope": "14N", "quadrupole_coupling_size_MHz": 0.848, "highest_NQR_line_MHz": 0.758}}}, "ground_state": {"method": "r²SCAN+rVV10", "program": "dft", "energy_above_hull_meV_per_atom": 92, "magnetic_order": "none"}, "notes_on_the_results": {"notes": ["By Löwdin's projections, Cu's d orbitals hold 9.68 electrons, and dxy + dx²−y² − (dxz + dyz)/2 − dz² is +0.15, with z along the axis of Vzz. These counts move charge from anions to cations, so they compare only between sites with like neighbours, and to about 0.03 electron. A positive imbalance makes Vzz more positive, but uneven p orbitals, which aren't counted, often outweigh it.", "At Ba1, Ba2, Ag and N, a coarser mesh of k-points may change the gradient by up to a quarter, or by 0.04 × 10²¹ V/m² where it is small."]}, "run_times": {"this_property": ["r²SCAN+rVV10 single point with electric field gradients, 2 runs (10 atoms): 19 s (700 k-points) and 48 s (1,512 k-points) on 16 vCPUs (AMD EPYC).", "r²SCAN+rVV10 single point (10 atoms, 336 k-points): 20 s on 16 vCPUs (AMD EPYC).", "Together these used 23 vCPU-minutes."]}}